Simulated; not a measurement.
{"formula": "La2Co", "space_group": "C2/m", "property": "Bader charges", "method": {"name": "r²SCAN+rVV10, with Bader's analysis of the density", "program": "our DFT code", "known_error": "In our tests on over 100 crystals, our DFT code's and VASP's mean charges of an element differed by 0.01 e in the median, and by about 0.3 e at most, in perchlorates, where our DFT code's match a calculation with all the electrons."}, "notes": ["Sites are numbered by element in the order of the structure's list, and are given only where an element's atoms differ by 0.05 e or more.", "A Bader charge is not an oxidation state: in a salt it's usually smaller, and in an alloy it also counts how the atoms share the space.", "Our own script averages the atoms' charges, and gives any maximum of the density on a bond between two like atoms of a non-metal or metalloid to those atoms.", "Electrons between the atoms, as in an electride, count as an atom's unless the density has a maximum there.", "The remaining notes are on the crystal's structure and ground state.", "r²SCAN puts the magnetic metals Cr, Fe and Co too low in energy beside many of their compounds, so one that has been made can seem unstable, most of all where that element is among its competing phases."], "structure": {"cell": {"a": 13.098, "b": 3.829, "c": 8.707, "beta": 130.36}, "sites": [["La", "4i", 0.0609, 0, 0.3553], ["La", "4i", 0.2858, 0, 0.8567], ["Co", "4i", 0.4098, 0, 0.3093]], "relaxed_in": "r²SCAN+rVV10", "starting_structure": "a calculated one from the Open Quantum Materials Database"}, "values": {"mean_charges_e": {"La": 0.64, "Co": -1.29}, "charges_of_unlike_sites_e": {"La1": 0.61, "La2": 0.68}, "mean_basin_volumes_Å3": {"La": 31.0, "Co": 21.1}}, "ground_state": {"method": "r²SCAN+rVV10", "program": "our DFT code", "energy_above_hull_meV_per_atom": 60, "magnetic_order": "none"}, "notes_on_the_results": {"notes": ["The remaining notes are on the crystal's structure and ground state.", "Another structure of this formula, one from Alexandria in space group Pnma, lies 39 meV per atom below the crystal."]}, "run_times": {"this_property": ["Our DFT code, r²SCAN+rVV10 single point with Bader charges (6 atoms, 648 k-points): 13 s on 16 vCPUs (AMD EPYC)."]}}